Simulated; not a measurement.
{"formula": "C9H7Br2NO2", "space_group": "Cc", "property": "refractive index and optical absorption", "method": {"name": "r²SCAN+rVV10 by independent particles, moved to HSE06's gap, without excitons, local fields, phonons or spin–orbit coupling", "program": "dft", "known_error": "In our tests on three crystals of molecules or rare-gas atoms the refractive index was 6 to 9% too high, partly because their relaxed cells are denser than the measured ones."}, "notes": ["Local fields, which are strong in a molecule or a molecular ion, would lower the index most along its bonds, and can halve the birefringence, though they hardly changed a carbonate's.", "The onsets rest on HSE06's gap, which is too narrow in such crystals, and leave out excitons, which lower a real edge and so take back much of that error, or reverse it. In our two tests, that gap lay 0.3 and 0.4 eV above the measured edge of absorption.", "Coordinates of k are in the reciprocal axes of the conventional cell.", "The remaining notes are on the crystal's structure and ground state.", "In a crystal of molecules, the gap in r²SCAN+rVV10 was typically 35 to 45% narrower than by G₀W₀ in our tests."], "values": {"refractive_index_at_long_wavelengths": 1.8, "electronic_permittivity": 3.25, "refractive_index_at_589_nm": 1.85, "refractive_index_at_589_nm_by_polarisation": {"along b": 1.68, "at 41° from a": 1.87, "at 38° from c": 1.98}, "birefringence_at_long_wavelengths": 0.269, "birefringence_at_589_nm": 0.299, "abbe_number": 25, "onset_of_direct_absorption_at_1_per_μm_eV": 4.39, "onset_above_band_gap_eV": 0.0, "onset_of_direct_absorption_at_10_per_μm_eV": 4.45, "direct_absorption_at_589_nm_per_μm": 0, "efficiency_of_an_ideal_solar_cell_0.5_μm_thick_by_direct_absorption_percent": 0.0}, "structure": {"cell": {"a": 16.714, "b": 3.916, "c": 14.65, "beta": 93.69}, "sites": [["C", "4a", 0, 0.026, 0], ["C", "4a", 0.0175, 0.3593, 0.1666], ["C", "4a", 0.0748, 0.1412, 0.0333], ["C", "4a", 0.0854, 0.3107, 0.1169], ["C", "4a", 0.2054, 0.229, 0.2088], ["C", "4a", 0.3475, 0.273, 0.933], ["C", "4a", 0.351, 0.4421, 0.0209], ["C", "4a", 0.4335, 0.4245, 0.5502], ["C", "4a", 0.4419, 0.2562, 0.6347], ["H", "4a", 0.172, 0.159, 0.2676], ["H", "4a", 0.2237, -0.0011, 0.1737], ["H", "4a", 0.2574, 0.3822, 0.2309], ["H", "4a", 0.3057, 0.3548, 0.5181], ["H", "4a", 0.3309, 0.2611, 0.0719], ["H", "4a", 0.3838, 0.1361, 0.7423], ["H", "4a", 0.4942, 0.39, 0.9355], ["O", "4a", 0.1572, 0.4424, 0.1465], ["O", "4a", 0.3746, 0.2155, 0.679], ["N", "4a", 0.3457, 0.1339, 0.8634], ["Br", "4a", 0.029, 0.4204, 0.7811], ["Br", "4a", 0.1644, 0.0627, 0.9637]], "relaxed_in": "r²SCAN+rVV10", "starting_structure": "a measured one from the Crystallography Open Database"}, "ground_state": {"method": "r²SCAN+rVV10", "program": "dft", "energy_above_hull_meV_per_atom": 347, "magnetic_order": "none"}, "notes_on_the_results": {"notes": ["Every transition is moved up by 0.80 eV, which makes the least direct gap 4.39 eV, as in HSE06. That is also its band gap.", "The transition across r²SCAN+rVV10's least direct gap, at the zone-boundary point k = (1, 0, 0), is weak: its Kane energy 2|p|²/m is 0.60 eV, as a mean over polarisations. That is summed over the 2 transitions within about 0.03 eV of the lowest. The first transition at that point whose mean Kane energy is 1 eV or more lies 0.63 eV higher. But absorption is strong just above that gap, so the transition across the least direct gap doesn't describe the edge.", "Some polarisation reaches 1 per μm at 4.39 eV, and at 4.78 eV all of them do, a spread of 0.39 eV. The first polarisation lies at 35° from a and the last at 27° from c, 86° apart.", "Up to 11 eV, the mean ε₂, smoothed by 0.1 eV, has peaks of 5.0 at 5.4 eV, 3.4 at 5.9 eV, 1.0 at 6.6 eV and 4.2 at 9.1 eV."]}, "run_times": {"this_property": ["HSE06 single point with band energies (42 atoms, 15 k-points, bands at 6 k-points): 34 s on 16 vCPUs (AMD EPYC).", "r²SCAN+rVV10 single point with independent-particle optics (42 atoms, 48 k-points, 24-point k-mesh for the optics, 184 bands, k·p interpolation between the k-points): 29 s on 16 vCPUs (AMD EPYC).", "r²SCAN+rVV10 single point with independent-particle optics (42 atoms, 48 k-points, 1 k-point for the optics, 67 empty bands): 22 s on 16 vCPUs (AMD EPYC).", "Together these used 23 vCPU-minutes."]}}